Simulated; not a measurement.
{"formula": "Sr2GeSe2S2", "space_group": "Ama2", "property": "surface energy and band edges", "of": {"face": "(0 1 0)", "termination": "half a plane of Sr, with S at 0.73 Å beneath it as cut"}, "method": {"name": "r²SCAN+rVV10 on a slab, with HSE06 for the band edges that are marked so", "program": "dft", "known_error": "In our tests on ten faces, ionisation energies were on average 0.4 eV off in HSE06 and 0.8 in r²SCAN, and up to 1.1 and 1.7 too low (MgO), and seven faces' affinities 0.3 and 0.4 eV off on average, and up to 0.9 and 1.2; the surface energy is untested."}, "notes": ["The band edges are the crystal's own, and leave out the face's states in the gap.", "The cut leaves half of one plane on each side, and a face that ends in a whole plane can have very different values.", "The cut breaks 8.3 Sr–S (2.94 to 3.11 Å) and 5.5 Sr–Se (3.24 to 3.38 Å) bonds per nm², for the two new faces together.", "The slab is bare and stoichiometric. A learned potential (PET-OMat) chose its cut and starting positions, from which r²SCAN+rVV10 relaxed it, with its middle held. A reconstruction may have been missed.", "The remaining notes are on the crystal's structure and ground state.", "The gap in r²SCAN+rVV10 is typically 20 to 30% too narrow, by our tests."], "values": {"surface_energy_J_per_m2": 0.66, "ionisation_energy_eV": 4.58, "electron_affinity_eV": 1.99, "ionisation_energy_hse06_eV": 4.89, "electron_affinity_hse06_eV": 1.69, "gap_at_face_eV": 2.47, "filled_surface_states_above_valence_top_eV": 0.12, "tensile_surface_stress_averaged_over_directions_N_per_m": 0.1, "outer_atoms_move_out_from_slab_middle_A": {"Sr": -0.49}}, "structure": {"cell": {"a": 10.034, "b": 10.278, "c": 7.245}, "sites": [["Sr", "4a", 0, 0, 0], ["Sr", "4b", 0.25, 0.1815, 0.4553], ["Ge", "4b", 0.25, 0.2818, 0.9604], ["Se", "8c", 0.0583, 0.2917, 0.1479], ["S", "4b", 0.25, 0.0867, 0.8275], ["S", "4b", 0.25, 0.4295, 0.7341]], "relaxed_in": "r²SCAN+rVV10", "starting_structure": "a calculated one, made by putting other elements into a structure from the Materials Project or the Crystallography Open Database and relaxing it with the learned potential PET-OMat", "slab": {"atoms": 42, "thickness_A": 15.4, "surface_cell": {"a": 7.24, "b": 10.03, "gamma": 90.0}}}, "ground_state": {"method": "r²SCAN+rVV10", "program": "dft", "energy_above_hull_meV_per_atom": 0, "magnetic_order": "none"}, "notes_on_the_results": {"notes": ["Another cut of this face gives 0.86 J/m²."]}, "run_times": {"this_property": ["The learned potential PET-OMat, first guess at the structure, which DFT may not use (14 atoms): 10 s on 4 vCPUs (AMD EPYC).", "The learned potential PET-OMat, screening and relaxations of candidate slabs, 4 runs (at most 128 atoms): from 62 s (1 face) to 4.1 min (13 faces) on 16 vCPUs, summing to 8.1 min.", "r²SCAN+rVV10 relaxation in a fixed cell, 8 runs (6 k-points, cell with vacuum): from 29 s (28 atoms, 5 steps) to 98 s (84 atoms, 5 steps) on 16 vCPUs (AMD EPYC), summing to 7.1 min.", "r²SCAN+rVV10 single point, 10 runs (cell with vacuum): from 16 s (28 atoms, 6 k-points) to 55 s (84 atoms, 6 k-points) on 16 vCPUs (AMD EPYC), summing to 5.2 min.", "r²SCAN+rVV10 single point, 8 runs: from 15 s (14 atoms, 30 k-points) to 56 s (28 atoms, 6 k-points, cell with vacuum) on 4 vCPUs, summing to 4.8 min.", "r²SCAN+rVV10 single point with band energies, 4 runs (6 k-points, cell with vacuum): from 49 s (42 atoms, bands at 17 k-points) to 3.0 min (84 atoms, bands at 14 k-points) on 16 vCPUs (AMD EPYC), summing to 7.7 min.", "r²SCAN+rVV10 single point with band energies, 2 runs (14 atoms, bands at 1 k-point): 16 s (18 k-points) and 19 s (32 k-points) on 4 vCPUs (AMD EPYC).", "HSE06 single point with band energies (14 atoms, 32 k-points, bands at 1 k-point): 45 s on 16 vCPUs (AMD EPYC).", "HSE06 single point, 4 runs (cell with vacuum): from 57 s (28 atoms, 4 k-points) to 2.2 min (56 atoms, 4 k-points) on 16 vCPUs (AMD EPYC), summing to 5.2 min.", "Together these used 9.4 vCPU-hours.", "These runs were for 6 cuts of its faces together."]}}